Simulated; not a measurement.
{"formula": "Pt8As", "space_group": "I4/mmm", "property": "optical response and colour of a metal", "method": {"name": "r²SCAN", "program": "dft", "known_error": "In our tests on 21 metals, its reflectance near 633 nm missed the measured one by 4 percentage points in the median, but by 19 to 28 in copper, TiN and AuAl₂, and in an earlier test by 38 in VN."}, "notes": ["The spectrum is that of independent particles, without local fields or spin–orbit coupling. The free electrons' damping isn't calculated, but taken as 0.1 eV. The transitions between bands are smeared by 0.1 eV, and their lifetimes, which would smooth peaks and dips, are left out.", "A reflectance is a flat surface's at normal incidence, and the colour is that of its mirror reflection in daylight. They and ε are means over polarisations. The film is free-standing and has that mean ε, and the sunlight is AM1.5G. The sphere is far smaller than the wavelength, and a value for a range is a mean over photon energy.", "The lowest plasmon is taken as the first energy at which ε₁ rises through zero with an ε₂ under 2, or under 5 if that zero is sharp."], "structure": {"cell": {"a": 8.39, "c": 3.936}, "sites": [["Pt", "8h", 0.3345, 0.3345, 0], ["Pt", "8i", 0.3317, 0, 0], ["As", "2a", 0, 0, 0]], "relaxed_in": "r²SCAN", "starting_structure": "a calculated one from the Alexandria database"}, "values": {"unscreened_plasma_energy_of_free_electrons_eV": 5.06, "least_unscreened_plasma_energy_over_polarisations_eV": 4.87, "polarisation_of_plasmon_and_onset": "none, as they are those of the mean ε", "lowest_plasmon_eV": null, "interband_onset_eV": null, "reflectance_percent": {"450 nm": 70, "550 nm": 72, "633 nm": 74, "650 nm": 73}, "permittivity_at_633_nm": {"ε1": -21, "ε2": 37}, "interband_ε2": {"0.5 eV": 94, "0.75 eV": 81, "1 eV": 74, "1.25 eV": 58, "1.5 eV": 53, "2 eV": 35, "3 eV": 14, "5 eV": 5.6}, "plasmonic_quality_−ε1/ε2_at_633_nm": 0.55, "colour_CIELAB": {"L*": 88, "a*": 0, "b*": 2, "C*": 2}, "sunlight_absorbed_by_an_opaque_piece_percent": 27, "daylight_through_a_10_nm_film_percent": 12, "width_of_hyperbolic_range_eV": 0.0, "absorption_of_a_small_sphere_in_water_um2_per_um3": {"400 to 700 nm": 9.7, "700 to 1350 nm": 2.5}, "mean_interband_ε2_from_800_to_2500_nm": 70}, "ground_state": {"method": "r²SCAN", "program": "dft", "energy_above_hull_meV_per_atom": 99, "magnetic_order": "none"}, "notes_on_the_results": {"notes": ["The free electrons' plasma energy is 5.06 eV (4.9 across c and 5.4 along c). The mean ε₁ first rises through zero at 5.80 eV, but with an ε₂ of 4.8 that is too damped to count as a plasmon. With such a loss a zero counts only if its width is under a fifth of its energy, and this one's width is 2.82 eV. The mean ε has no plasmon up to 24 eV.", "The mean ε₂ of the transitions between bands is already over 1 at 0.3 eV, the lowest energy that is looked at, so no onset is given.", "The absorption of a small sphere of it in water has no strong, clear peak between 0.5 and 5 eV, but rises to 89 μm² per μm³ by 5 eV. The sphere's plasmon needs ε₁ near −3.5 and a small ε₂.", "From 5.72 eV to 5.85 eV, ε₁ is negative for one polarisation and positive for another. But to count as hyperbolic it has to be larger in size than ε₂ in both, and no such range is 0.05 eV wide. Within that stretch it comes nearest at 5.77 eV, where ε is −0.26 + 4.9i across c and 0.23 + 4.7i along c."]}, "run_times": {"this_property": ["r²SCAN single point with independent-particle optics (9 atoms, 648 k-points, 165 bands, k·p interpolation between the k-points): 3.1 min on 4 vCPUs (Intel Xeon)."]}}